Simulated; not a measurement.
{"formula": "Nd3Au3Sb4", "space_group": "I-43d", "property": "effective masses", "method": {"name": "r²SCAN+rVV10 without spin–orbit coupling or phonons, as the bare bands' conductivity masses, averaged over each edge's carriers at 300 K", "program": "Our DFT code and BoltzTraP2 26.3.1", "known_error": "We have no test with 4f electrons in the core, and in our tests against HSE06 with spin–orbit coupling, r²SCAN's mean masses were 8% off for the electrons of 12 semiconductors and 13% off for the holes of nine, which were mostly too light."}, "notes": ["The distance to the next band is the least at one k-point, among the states within 0.1 eV of the edge.", "Spin–orbit coupling on its heavy atoms can change the masses markedly.", "Real 4f levels, which are left out, can lie within the gap, and then take the place of a band edge.", "Spin–orbit coupling splits a degenerate valence top, and in our tests on nine cubic crystals made the holes' density-of-states mass 1.8 times lighter.", "Coordinates of k are in the reciprocal axes of the conventional cell.", "The remaining notes are on the crystal's structure and ground state.", "Nd is calculated as trivalent, with its 4f electrons held in the core, so their moment and levels are left out. Its PAW file is pslibrary's, regenerated with an added f projector that was set by agreement with VASP.", "Without spin–orbit coupling, a narrow gap in r²SCAN+rVV10 of a compound of Sb, Te, Hg or Tl can be too wide as well as too narrow.", "With spin–orbit coupling a gap in r²SCAN+rVV10 is usually too narrow, so it needn't be nearer the real one than the gap without.", "The ground state's values with spin–orbit coupling are our DFT code's without it, plus the changes that VASP finds in r²SCAN, since our DFT code can't add it with our PAW files that hold 4f electrons in the core."], "caution": "The crystal's structure or ground state is in some doubt; see the notes after the results.", "structure": {"cell": {"a": 10.028}, "sites": [["Nd", "12a", 0.375, 0, 0.25], ["Au", "12b", 0.875, 0, 0.25], ["Sb", "16c", 0.0857, 0.0857, 0.0857]], "relaxed_in": "r²SCAN+rVV10", "starting_structure": "a calculated one from the Open Quantum Materials Database"}, "values": {"electron_mass_mₑ": 0.28, "electron_density_of_states_mass_mₑ": 0.44, "effective_density_of_conduction_states_at_300_K_per_cm3": 7.2e+18, "conduction_bottom_at": "Γ", "distance_to_the_next_conduction_band_eV": 0.0, "hole_mass_mₑ": 1.3, "hole_density_of_states_mass_mₑ": 6.7, "effective_density_of_valence_states_at_300_K_per_cm3": 4.4e+20, "valence_top_at": "near k = (0.34, 0, 0)", "distance_to_the_next_valence_band_eV": 0.0}, "ground_state": {"method": "r²SCAN+rVV10", "program": "our DFT code", "energy_above_hull_meV_per_atom": 0, "magnetic_order_without_4f_moments": "none"}, "notes_on_the_results": {"notes": ["Two bands meet at the conduction bottom, to within 5 meV.", "Two bands meet at the valence top, to within 5 meV.", "The remaining notes are on the crystal's structure and ground state.", "The ground state's band edges weren't searched for again with spin–orbit coupling, so its gap with that may be too wide."]}, "run_times": {"this_property": ["Our DFT code, r²SCAN+rVV10 single point with band energies, 7 runs (20 atoms, 4×4×4 k-mesh): from 13 s (bands at 10 k-points) to 2.1 min (bands at 320 k-points) on 16 vCPUs, summing to 7.2 min.", "Our DFT code, r²SCAN+rVV10 single point with band energies (20 atoms, 4×4×4 k-mesh, bands at 1 k-point): 27 s on 4 vCPUs (AMD EPYC).", "BoltzTraP2, band interpolation and Boltzmann transport (20 atoms, 6 bands, 419 irreducible k-points): 6 s on 4 vCPUs (AMD EPYC).", "Together these used 2.0 vCPU-hours."]}}